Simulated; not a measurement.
{"formula": "Ba2CaAs2", "space_group": "P2_1/c", "property": "orbital make-up of the electronic states", "method": {"name": "r²SCAN+rVV10, with Löwdin's projections of the states", "program": "our DFT code", "known_error": "In our tests on 61 crystals, our DFT code and VASP agreed within 0.05 eV on a centre and 1 point on a share nine times in ten, but another choice of orbitals often changes a share by 10 to 60% of itself, and typically moves a centre by 0.1 eV, or by 0.3 for an early metal's d and 0.7 for a metal's p."}, "notes": ["Our DFT code projects the states on free atoms' orbitals, made orthogonal by Löwdin's method, and our own script averages over energy, so counts and shares are approximate.", "A shell's centre is the mean energy of the middle 80% of its filled states, over all its element's atoms, and its marks are the means around their 10% and 90% points. Its count includes its share of the bonds, so a formally empty shell has one too.", "Energies are from the valence-band top, and states are counted down to −17 eV. A shell may have gaps between its marks, so its centre is a mean and needn't be a level. Weight in a distant band can pull a mark far out, and the centre too.", "The shares of the highest filled and the lowest empty state are means over any states that are degenerate with them. Those within 0.3 eV can differ, since a flatter band nearby can outweigh that state.", "The rest of the states lies in shells that aren't named, such as most elements' outer s, or in no orbital, as between the atoms. Most metals' empty p shells aren't projected on, so their neighbours' counts and shares take in part of that weight.", "The empty d shells of Ba and Ca are projected on for the shares, and not for the counts.", "The d shells of Ba and Ca are wide enough to take in part of the neighbours' states, so their weight in the filled states can be too high.", "These states are calculated without spin–orbit coupling, which would split Ba 5p.", "The remaining notes are on the crystal's structure and ground state.", "The gap in r²SCAN+rVV10 is typically 20 to 30% too narrow, by our tests."], "structure": {"cell": {"a": 10.068, "b": 8.456, "c": 8.332, "beta": 97.47}, "sites": [["Ba", "4e", 0.0739, 0.2269, 0.0325], ["Ba", "4e", 0.3236, 0.6628, 0.9488], ["Ca", "4e", 0.376, 0.0947, 0.8499], ["As", "4e", 0.127, 0.563, 0.2397], ["As", "4e", 0.4034, 0.1077, 0.2012]], "relaxed_in": "r²SCAN+rVV10", "starting_structure": "a calculated one from the Alexandria database"}, "values": {"filled_shells": {"Ba 5p": {"electrons_per_atom": 6.0, "centre_eV": -13.07, "lower_mark_eV": -13.3, "upper_mark_eV": -12.8}, "As 4s": {"electrons_per_atom": 1.8, "centre_eV": -8.8, "lower_mark_eV": -9.3, "upper_mark_eV": -8.6}, "As 4p": {"electrons_per_atom": 5.0, "centre_eV": -0.77, "lower_mark_eV": -1.6, "upper_mark_eV": -0.2}}, "shares_within_0.3_eV_of_the_valence_band_top_percent": {"As 4p": 75, "Ba 5d": 14, "Ca 3d": 7, "the rest": 4}, "shares_within_0.3_eV_of_the_conduction_band_bottom_percent": {"Ba 5d": 74, "Ca 3d": 15, "As 4p": 3, "As 4s": 1, "the rest": 7}, "shares_of_the_highest_filled_state_percent": {"As 4p": 79, "Ba 5d": 14, "Ca 3d": 4, "As 4s": 1, "the rest": 3}, "shares_of_the_lowest_empty_state_percent": {"Ba 5d": 70, "Ca 3d": 18, "As 4p": 1, "As 4s": 1, "the rest": 10}}, "ground_state": {"method": "r²SCAN+rVV10", "program": "our DFT code", "energy_above_hull_meV_per_atom": 4, "magnetic_order": "none"}, "notes_on_the_results": {"notes": ["The highest energy at which Ba 5p holds most of the states is −12.71 eV, and the next band begins 3.40 eV above that."]}, "run_times": {"this_property": ["Our DFT code, r²SCAN+rVV10 single point with density of states, 2 runs (20 atoms, 3×3×3 k-mesh, 294-point k-mesh for the density of states): 76 to 94 s each on 16 vCPUs (AMD EPYC).", "Of these, the runs added for the analysis of the shells (methods run: r²SCAN+rVV10) used 20 vCPU-minutes.", "Of these, the runs added for the analysis of the band edges (methods run: r²SCAN+rVV10) used 25 vCPU-minutes.", "A calculation may also rest on runs that weren't added for it."]}}